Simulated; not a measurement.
{"series": "Core levels after adsorption of compounds of Ti on bare Ir(111)", "what_changes": "the ligands", "about": "These values are gathered from the members' own records, and the series may have further members that aren't given here. A pair of members is compared in the methods that have both. The methods disagree on it if two put it in opposite orders, each by more than any stated margin, and it's otherwise too close to tell if one is within that margin. Signs are counted likewise. A percentage is null where the mean size is within the margin. Agreement between methods doesn't show that they're right.", "quantities": [{"quantity": "Ti 2p3/2 binding energy from the Fermi level, in eV", "methods_and_checks": ["Plane-wave PAW DFT in VASP 6.6.1, as the difference of total energies with and without a core hole, corrected on a surface for the hole's periodic images. Each functional takes the same structure, which r²SCAN+rVV10 in our DFT code relaxed, mostly from a learned potential's proposal. Each element's binding energies are tied to one measured line, so the functionals' agreement on their size shows little, and it's their changes between members that test them. The runs have a frozen core, and on our test molecules r²SCAN's 2p shifts of Al, Si, P and S were on average 6 to 7% larger than all-electron PySCF's, by up to 0.6 eV, and some metals' were off by as large a share or more. A small shift whose initial- and final-state parts nearly cancel can be off by a larger one. A member with unlike atoms of an element gives the sort that its note names. Unless the quantity names an element, that atom can be of another element from one member to the next, as the one that binds comes first. Outside metals each face has its own zero, its vacuum level, so a change of binding energy between faces includes that of their potentials, and spectra wouldn't show it as it stands. Members can differ in their site and coverage, and their own records have the known errors."], "members": [{"member": "TiF4", "note": "2p3/2 of Ti in TiF4, bonded to 4 F, and to Ir of the surface; its own record has a doubt; its sort is unchecked against measurements. The runs have no spin, and for such a Ti cases with and without spin compare poorly.", "RPBE": 455.98, "PBEsol": 455.94}, {"member": "TiCl4", "note": "2p3/2 of Ti in TiCl4, bonded to 4 Cl, and to 2 Ir of the surface; its own record has a doubt; its sort is unchecked against measurements. The runs have no spin, and for such a Ti cases with and without spin compare poorly.", "RPBE": 455.17, "PBEsol": 455.14}, {"member": "TiBr4", "note": "2p3/2 of Ti in TiBr4, bonded to 4 Br, and to 4 Ir of the surface; its own record has a doubt; its sort is unchecked against measurements. The runs have no spin, and for such a Ti cases with and without spin compare poorly.", "RPBE": 454.99, "PBEsol": 454.96}, {"member": "TiI4", "note": "The runs have no spin, and for such a Ti cases with and without spin compare poorly.", "RPBE": 454.47, "PBEsol": 454.46}, {"member": "Ti(OMe)4", "note": "2p3/2 of Ti in Ti(OMe)4, bonded to 4 O, and to Ir of the surface; its own record has a doubt; its sort is unchecked against measurements. The runs have no spin, and for such a Ti cases with and without spin compare poorly.", "RPBE": 455.4, "PBEsol": 455.35}, {"member": "Ti(NMe2)4", "note": "2p3/2 of Ti in Ti(NMe2)4, bonded to 4 N, and to Ir of the surface; its own record has a doubt; its sort is unchecked against measurements. The runs have no spin, and for such a Ti cases with and without spin compare poorly.", "PBEsol": 455.04}, {"member": "Ti(OiPr)4", "note": "2p3/2 of Ti in Ti(OiPr)4, bonded to 4 O; its own record has a doubt; its sort is unchecked against measurements. The runs have no spin, and for such a Ti cases with and without spin compare poorly.", "RPBE": 456.01, "PBEsol": 455.97}]}, {"quantity": "shift of the named atom's line from the free molecule's, in eV", "methods_and_checks": ["Plane-wave PAW DFT in VASP 6.6.1, as the difference of total energies with and without a core hole, corrected on a surface for the hole's periodic images. Each functional takes the same structure, which r²SCAN+rVV10 in our DFT code relaxed, mostly from a learned potential's proposal. Each element's binding energies are tied to one measured line, so the functionals' agreement on their size shows little, and it's their changes between members that test them. The runs have a frozen core, and on our test molecules r²SCAN's 2p shifts of Al, Si, P and S were on average 6 to 7% larger than all-electron PySCF's, by up to 0.6 eV, and some metals' were off by as large a share or more. A small shift whose initial- and final-state parts nearly cancel can be off by a larger one. A member with unlike atoms of an element gives the sort that its note names. Unless the quantity names an element, that atom can be of another element from one member to the next, as the one that binds comes first. Outside metals each face has its own zero, its vacuum level, so a change of binding energy between faces includes that of their potentials, and spectra wouldn't show it as it stands. Members can differ in their site and coverage, and their own records have the known errors."], "members": [{"member": "TiF4", "note": "2p3/2 of Ti in TiF4, bonded to 4 F, and to Ir of the surface; counted from free TiF4's Ti bonded to 4 F; its own record has a doubt; its sort is unchecked against measurements. The runs have no spin, and for such a Ti cases with and without spin compare poorly.", "RPBE": -5.59, "PBEsol": -5.35}, {"member": "TiCl4", "note": "2p3/2 of Ti in TiCl4, bonded to 4 Cl, and to 2 Ir of the surface; counted from free TiCl4's Ti bonded to 4 Cl; its own record has a doubt; its sort is unchecked against measurements. The runs have no spin, and for such a Ti cases with and without spin compare poorly.", "RPBE": -4.07, "PBEsol": -3.77}, {"member": "TiBr4", "note": "2p3/2 of Ti in TiBr4, bonded to 4 Br, and to 4 Ir of the surface; counted from free TiBr4's Ti bonded to 4 Br; its own record has a doubt; its sort is unchecked against measurements. The runs have no spin, and for such a Ti cases with and without spin compare poorly.", "RPBE": -3.4, "PBEsol": -3.15}, {"member": "TiI4", "note": "The runs have no spin, and for such a Ti cases with and without spin compare poorly.", "RPBE": -2.95, "PBEsol": -2.71}, {"member": "Ti(OMe)4", "note": "2p3/2 of Ti in Ti(OMe)4, bonded to 4 O, and to Ir of the surface; counted from free Ti(OMe)4's Ti bonded to 4 O; its own record has a doubt; its sort is unchecked against measurements. The runs have no spin, and for such a Ti cases with and without spin compare poorly.", "RPBE": -1.62, "PBEsol": -1.32}, {"member": "Ti(NMe2)4", "note": "2p3/2 of Ti in Ti(NMe2)4, bonded to 4 N, and to Ir of the surface; counted from free Ti(NMe2)4's Ti bonded to 4 N; its own record has a doubt; its sort is unchecked against measurements. The runs have no spin, and for such a Ti cases with and without spin compare poorly.", "RPBE": 0.07, "PBEsol": 0.38}, {"member": "Ti(OiPr)4", "note": "2p3/2 of Ti in Ti(OiPr)4, bonded to 4 O; counted from free Ti(OiPr)4's Ti bonded to 4 O; its own record has a doubt; its sort is unchecked against measurements. The runs have no spin, and for such a Ti cases with and without spin compare poorly.", "RPBE": -0.64, "PBEsol": -0.37}]}, {"quantity": "shift from the substrate's own line, of a surface atom that the species has changed, in eV", "methods_and_checks": ["Plane-wave PAW DFT in VASP 6.6.1, as the difference of total energies with and without a core hole, corrected on a surface for the hole's periodic images. Each functional takes the same structure, which r²SCAN+rVV10 in our DFT code relaxed, mostly from a learned potential's proposal. Each element's binding energies are tied to one measured line, so the functionals' agreement on their size shows little, and it's their changes between members that test them. The runs have a frozen core, and on our test molecules r²SCAN's 2p shifts of Al, Si, P and S were on average 6 to 7% larger than all-electron PySCF's, by up to 0.6 eV, and some metals' were off by as large a share or more. A small shift whose initial- and final-state parts nearly cancel can be off by a larger one. A member with unlike atoms of an element gives the sort that its note names. Unless the quantity names an element, that atom can be of another element from one member to the next, as the one that binds comes first. Outside metals each face has its own zero, its vacuum level, so a change of binding energy between faces includes that of their potentials, and spectra wouldn't show it as it stands. Members can differ in their site and coverage, and their own records have the known errors."], "members": [{"member": "TiF4", "note": "4f7/2 of surface Ir bonded to 9 Ir, and to F of the species; its sort is unchecked against measurements", "r²SCAN": -0.12, "RPBE": -0.13, "PBEsol": -0.12}, {"member": "TiCl4", "note": "4f7/2 of surface Ir bonded to 9 Ir, and to Ti of the species; its sort is unchecked against measurements", "r²SCAN": -0.33, "RPBE": -0.34, "PBEsol": -0.34}, {"member": "TiBr4", "note": "4f7/2 of surface Ir bonded to 9 Ir, and to Ti of the species; its sort is unchecked against measurements", "r²SCAN": -0.31, "RPBE": -0.32, "PBEsol": -0.32}, {"member": "TiI4", "note": "4f7/2 of surface Ir bonded to 9 Ir, and to Ti of the species; its own record has a doubt; its sort is unchecked against measurements", "r²SCAN": -0.28, "RPBE": -0.28, "PBEsol": -0.28}, {"member": "Ti(OMe)4", "note": "4f7/2 of surface Ir bonded to 9 Ir, and to O of the species; its sort is unchecked against measurements", "r²SCAN": -0.11, "RPBE": -0.12, "PBEsol": -0.1}, {"member": "Ti(NMe2)4", "note": "4f7/2 of surface Ir bonded to 9 Ir, and to N of the species; its sort is unchecked against measurements", "r²SCAN": -0.12, "RPBE": -0.13, "PBEsol": -0.12}, {"member": "Ti(OiPr)4", "note": "4f7/2 of surface Ir bonded to 9 Ir, and to O of the species; its sort is unchecked against measurements", "r²SCAN": -0.17, "RPBE": -0.18, "PBEsol": -0.17}], "agreement": {"margin": 0.1, "all methods": {"on_each_member's_sign": {"agree": 6, "disagree": 0, "too_close_to_tell": 1}, "on_each_pair's_order": {"agree": 11, "disagree": 0, "too_close_to_tell": 10}}, "RPBE against r²SCAN": {"on_each_member's_sign": {"agree": 7, "disagree": 0}, "on_each_pair's_order": {"agree": 11, "disagree": 0, "too_close_to_tell": 10}, "mean_difference": -0.00857, "mean_absolute_difference_as_percent_of_the_mean_size": 4.2, "mean_absolute_difference_in_changes_between_members_as_percent_of_their_mean_size": 2.5}, "PBEsol against r²SCAN": {"on_each_member's_sign": {"agree": 6, "disagree": 0, "too_close_to_tell": 1}, "on_each_pair's_order": {"agree": 12, "disagree": 0, "too_close_to_tell": 9}, "mean_difference": -0.00143, "mean_absolute_difference_as_percent_of_the_mean_size": 2.1, "mean_absolute_difference_in_changes_between_members_as_percent_of_their_mean_size": 6.7}}}, {"quantity": "O 1s binding energy from the Fermi level, in eV", "methods_and_checks": ["Plane-wave PAW DFT in VASP 6.6.1, as the difference of total energies with and without a core hole, corrected on a surface for the hole's periodic images. Each functional takes the same structure, which r²SCAN+rVV10 in our DFT code relaxed, mostly from a learned potential's proposal. Each element's binding energies are tied to one measured line, so the functionals' agreement on their size shows little, and it's their changes between members that test them. The runs have a frozen core, and on our test molecules r²SCAN's 2p shifts of Al, Si, P and S were on average 6 to 7% larger than all-electron PySCF's, by up to 0.6 eV, and some metals' were off by as large a share or more. A small shift whose initial- and final-state parts nearly cancel can be off by a larger one. A member with unlike atoms of an element gives the sort that its note names. Unless the quantity names an element, that atom can be of another element from one member to the next, as the one that binds comes first. Outside metals each face has its own zero, its vacuum level, so a change of binding energy between faces includes that of their potentials, and spectra wouldn't show it as it stands. Members can differ in their site and coverage, and their own records have the known errors."], "members": [{"member": "Ti(OMe)4", "note": "1s of O in Ti(OMe)4, bonded to C and Ti, and to Ir of the surface; its sort is unchecked against measurements", "r²SCAN": 530.88, "RPBE": 530.92, "PBEsol": 531.08}, {"member": "Ti(OiPr)4", "note": "1s of O in Ti(OiPr)4, bonded to C and Ti, and to Ir of the surface; its sort is unchecked against measurements", "r²SCAN": 531.38, "RPBE": 531.35, "PBEsol": 531.5}], "agreement": {"margin": 0.1, "all methods": {"on_each_member's_sign": {"agree": 2, "disagree": 0}, "on_each_pair's_order": {"agree": 1, "disagree": 0}}, "RPBE against r²SCAN": {"on_each_member's_sign": {"agree": 2, "disagree": 0}, "on_each_pair's_order": {"agree": 1, "disagree": 0}, "mean_difference": 0.005, "mean_absolute_difference_as_percent_of_the_mean_size": 0.0, "mean_absolute_difference_in_changes_between_members_as_percent_of_their_mean_size": 14.0}, "PBEsol against r²SCAN": {"on_each_member's_sign": {"agree": 2, "disagree": 0}, "on_each_pair's_order": {"agree": 1, "disagree": 0}, "mean_difference": 0.16, "mean_absolute_difference_as_percent_of_the_mean_size": 0.0, "mean_absolute_difference_in_changes_between_members_as_percent_of_their_mean_size": 16.0}}}, {"quantity": "C 1s binding energy from the Fermi level, in eV", "methods_and_checks": ["Plane-wave PAW DFT in VASP 6.6.1, as the difference of total energies with and without a core hole, corrected on a surface for the hole's periodic images. Each functional takes the same structure, which r²SCAN+rVV10 in our DFT code relaxed, mostly from a learned potential's proposal. Each element's binding energies are tied to one measured line, so the functionals' agreement on their size shows little, and it's their changes between members that test them. The runs have a frozen core, and on our test molecules r²SCAN's 2p shifts of Al, Si, P and S were on average 6 to 7% larger than all-electron PySCF's, by up to 0.6 eV, and some metals' were off by as large a share or more. A small shift whose initial- and final-state parts nearly cancel can be off by a larger one. A member with unlike atoms of an element gives the sort that its note names. Unless the quantity names an element, that atom can be of another element from one member to the next, as the one that binds comes first. Outside metals each face has its own zero, its vacuum level, so a change of binding energy between faces includes that of their potentials, and spectra wouldn't show it as it stands. Members can differ in their site and coverage, and their own records have the known errors."], "members": [{"member": "Ti(OMe)4", "note": "1s of C in Ti(OMe)4, bonded to 3 H and O; its sort is unchecked against measurements", "r²SCAN": 285.95, "RPBE": 285.97, "PBEsol": 285.87}, {"member": "Ti(NMe2)4", "note": "1s of C in Ti(NMe2)4, bonded to 3 H and N; its sort is unchecked against measurements", "r²SCAN": 285.22, "RPBE": 285.2, "PBEsol": 285.15}, {"member": "Ti(OiPr)4", "note": "1s of C in Ti(OiPr)4, bonded to H, O and 2 C; its sort is unchecked against measurements", "r²SCAN": 285.84, "RPBE": 285.8, "PBEsol": 285.82}], "agreement": {"margin": 0.1, "all methods": {"on_each_member's_sign": {"agree": 3, "disagree": 0}, "on_each_pair's_order": {"agree": 2, "disagree": 0, "too_close_to_tell": 1}}, "RPBE against r²SCAN": {"on_each_member's_sign": {"agree": 3, "disagree": 0}, "on_each_pair's_order": {"agree": 3, "disagree": 0}, "mean_difference": -0.0133, "mean_absolute_difference_as_percent_of_the_mean_size": 0.0, "mean_absolute_difference_in_changes_between_members_as_percent_of_their_mean_size": 8.2}, "PBEsol against r²SCAN": {"on_each_member's_sign": {"agree": 3, "disagree": 0}, "on_each_pair's_order": {"agree": 2, "disagree": 0, "too_close_to_tell": 1}, "mean_difference": -0.0567, "mean_absolute_difference_as_percent_of_the_mean_size": 0.0, "mean_absolute_difference_in_changes_between_members_as_percent_of_their_mean_size": 8.2}}}]}